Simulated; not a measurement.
{"formula": "LiCaAs", "space_group": "Pnma", "property": "electric field gradients and quadrupole couplings", "method": {"name": "r²SCAN", "program": "dft", "known_error": "In our tests on 74 crystals, 83 quadrupole couplings of various elements lay typically 10% from the measured ones, and within 25% four times in five, though small ones can be far off."}, "notes": ["The gradients are for atoms at rest. Vzz is the tensor's principal value of largest size. A coupling is the size of eQVzz/h, for the isotope's tabulated quadrupole moment Q (Stone, IAEA, INDC(NDS)-0833, 2021).", "The remaining notes are on the crystal's structure and ground state.", "The gap in r²SCAN is typically 20 to 30% too narrow, by our tests."], "caution": "Some of these results are doubtful; see the notes after them.", "structure": {"cell": {"a": 7.225, "b": 4.301, "c": 7.905}, "sites": [["Li", "4c", 0.1468, 0.25, 0.0679], ["Ca", "4c", 0.0153, 0.25, 0.6968], ["As", "4c", 0.268, 0.25, 0.3966]], "relaxed_in": "r²SCAN", "starting_structure": "a calculated one from the Materials Project"}, "values": {"sites": {"Li": {"Vzz_1e21_V_per_m2": 0.031, "asymmetry": 1.0, "isotope": "7Li", "quadrupole_coupling_size_MHz": 0.03, "highest_NQR_line_MHz": 0.017}, "Ca": {"Vzz_1e21_V_per_m2": 1.52, "asymmetry": 0.17, "isotope": "43Ca", "quadrupole_coupling_size_MHz": 1.5, "highest_NQR_line_MHz": 0.321}, "As": {"Vzz_1e21_V_per_m2": 4.0, "asymmetry": 0.03, "Vzz_axis": "at 56° to its shortest bond (to Li)", "isotope": "75As", "quadrupole_coupling_size_MHz": 30.1, "highest_NQR_line_MHz": 15.1}}}, "ground_state": {"method": "r²SCAN", "program": "dft", "energy_above_hull_meV_per_atom": 0, "magnetic_order": "none"}, "notes_on_the_results": {"notes": ["Among the atoms of As, Vzz lies along 2 different directions.", "By Löwdin's projections, As's p orbital along the axis of Vzz holds 1.50 electrons, and the two across it 1.51 each on average. These counts move charge from anions to cations, so they compare only between sites with like neighbours, and to about 0.03 electron. In our tests an imbalance of under 0.2 electron followed the gradient poorly.", "Where the asymmetry is near 1, Vzz's sign and axis say little."]}, "run_times": {"this_property": ["r²SCAN single point with electric field gradients (12 atoms, 160 k-points): 15 s on 4 vCPUs (AMD EPYC).", "r²SCAN single point (12 atoms, 160 k-points): 15 s on 4 vCPUs (AMD EPYC).", "Together these used 2.0 vCPU-minutes."]}}